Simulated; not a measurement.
{"formula": "Na3Ca3InP4", "space_group": "P6_3mc", "property": "second-order optical susceptibility", "method": {"name": "r²SCAN perturbation theory to third order, for the electrons at low frequency with the ions held", "program": "The DFT code, with our own scripts for the figures over directions", "known_error": "In our tests on CdTe, ZnGeP₂, GaAs and ZnO, whose gaps in r²SCAN are under 1.5 eV, the largest entries were 1.2, 1.2, 1.35 and 3.2 times those measured with infrared light (ZnO's by Zu et al., arXiv:2304.14532), and a smaller entry was far rougher."}, "notes": ["The response has local fields but no excitons, and keeps r²SCAN's own gap, which is about 1.3 eV on its k-mesh, though a mesh can miss the band edges.", "d is half of χ⁽²⁾, in Voigt's notation with x along a and z along c. Symmetry, and Kleinman's at low frequency, gives the entries that aren't listed, and all change sign in the inverted crystal.", "A powder's d is Kurtz and Perry's root mean square over orientations, which ignores phase matching. The largest d is a size, without its sign.", "The remaining notes are on the crystal's structure and ground state.", "The gap in r²SCAN is typically 20 to 30% too narrow, by our tests."], "values": {"powder_d_pm_per_V": 14.9, "largest_d_with_pump_and_harmonic_polarised_alike_pm_per_V": 17.0, "light_polarised_for_that_d": "at θ = 58° from z, at any φ", "d_pm_per_V": {"d31": -15.9, "d33": 8.03}, "refractive_indices_for_light_polarised": {"across c": 2.522, "along c": 2.656}, "miller_ratio_pm_per_V": 0.085}, "structure": {"cell": {"a": 9.354, "c": 7.103}, "sites": [["Na", "6c", 0.1364, 0.8636, 0], ["Ca", "6c", 0.472, 0.528, 0.3372], ["In", "2b", "1/3", "2/3", 0.7171], ["P", "2b", "1/3", "2/3", 0.0799], ["P", "6c", 0.1862, 0.8138, 0.5988]], "relaxed_in": "r²SCAN", "starting_structure": "a measured one from the Crystallography Open Database"}, "ground_state": {"method": "r²SCAN", "program": "dft", "energy_above_hull_meV_per_atom": 5, "magnetic_order": "none"}, "notes_on_the_results": {"notes": ["Miller's ratio is the powder's d over the cube of the mean linear susceptibility. The run bounds its own numerical error at 0.03 pm/V in an entry of d."]}, "run_times": {"this_property": ["r²SCAN DFPT Raman tensors and χ⁽²⁾ with their ground state (22 atoms, 36 k-points, 175-point k-mesh for the density and further k-points of its own for the field's response): 9.1 min on 16 vCPUs (Intel Xeon)."]}}